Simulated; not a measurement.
{"formula": "TiFeAs", "space_group": "Pnma", "property": "electric field gradients and quadrupole couplings", "method": {"name": "r²SCAN", "program": "dft", "known_error": "In our tests on 74 crystals, none a known magnet or with a U, 83 quadrupole couplings lay typically 10% from the measured ones, but small ones can be far off, and in four salts with nearly degenerate d orbitals Fe's Mössbauer splittings were mostly 1.6 to 3 times too large."}, "notes": ["The gradients are for atoms at rest. Vzz is the tensor's principal value of largest size. A coupling is the size of eQVzz/h, for the isotope's tabulated quadrupole moment Q (Stone, IAEA, INDC(NDS)-0833, 2021).", "The gradients are those of the magnetic state, whose order, uneven filling of the orbitals or slight distortion can give a site a gradient or an asymmetry that the structure's symmetry forbids. Where it makes a site's atoms differ, the largest is given. An NQR line leaves out the hyperfine field of that order, which would split it.", "The remaining notes are on the crystal's structure and ground state.", "r²SCAN puts the magnetic metals Cr, Fe and Co too low in energy beside many of their compounds, so one that has been made can seem unstable, most of all where that element is among its competing phases.", "r²SCAN can give a metal moments that are too large, or that the real one lacks, and can choose the wrong order."], "caution": "Some of these results are doubtful; see the notes after them.", "values": {"sites": {"Ti": {"Vzz_1e21_V_per_m2": -1.42, "asymmetry": 0.33, "isotope": "49Ti", "quadrupole_coupling_size_MHz": 8.5, "highest_NQR_line_MHz": 1.8}, "Fe": {"Vzz_1e21_V_per_m2": -2.18, "asymmetry": 0.52}, "As": {"Vzz_1e21_V_per_m2": 3.2, "asymmetry": 0.2, "Vzz_axis": "at 17° to its shortest bond (to Fe)", "isotope": "75As", "quadrupole_coupling_size_MHz": 24.1, "highest_NQR_line_MHz": 12.1}}}, "structure": {"cell": {"a": 6.328, "b": 3.553, "c": 7.541}, "sites": [["Ti", "4c", 0.0441, 0.25, 0.1658], ["Fe", "4c", 0.1296, 0.25, 0.5584], ["As", "4c", 0.2512, 0.25, 0.863]], "relaxed_in": "r²SCAN", "starting_structure": "a calculated one from the Open Quantum Materials Database"}, "ground_state": {"method": "r²SCAN", "program": "dft", "energy_above_hull_meV_per_atom": 38, "magnetic_order": "antiferromagnetic"}, "notes_on_the_results": {"notes": ["By Löwdin's projections, As's p orbital along the axis of Vzz holds 1.33 electrons, and the two across it 1.35 each on average. These counts move charge from anions to cations, so they compare only between sites with like neighbours, and to about 0.03 electron. In our tests an imbalance of under 0.2 electron followed the gradient poorly.", "At Ti and Fe, a coarser mesh of k-points may change the gradient by up to a quarter, or by 0.04 × 10²¹ V/m² where it is small.", "The remaining notes are on the crystal's structure and ground state.", "Another structure of this formula, one from the Materials Project in space group P-62m, lies 10 meV per atom below the crystal."]}, "run_times": {"this_property": ["r²SCAN single point with electric field gradients, 2 runs (12 atoms, spin-polarised): 96 s (540 k-points) and 2.5 min (1,092 k-points) on 16 vCPUs (Intel Xeon).", "r²SCAN single point (12 atoms, 540 k-points, spin-polarised): 92 s on 16 vCPUs (Intel Xeon).", "Together these used 89 vCPU-minutes."]}}